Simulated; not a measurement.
{"formula": "NaV6O11", "space_group": "Cmc2_1", "property": "relaxed structure and formation energy", "method": {"name": "r²SCAN+U (U = 1 eV on V)", "program": "dft", "known_error": "On oxides and halides with a U in our tests, it missed measured formation enthalpies by 0.03 eV per atom and volumes by 1% on average. Its competing phases and elements may have used any of our builds. Put on one zero, their energies agreed within 0.13 meV per atom in nine of ten, but about one magnetic run in fifty ended in another state."}, "notes": ["DFT took every step of the relaxation. No distortion of lower symmetry was looked for, except any that an order of spins or orbitals brings, so the crystal may be unstable against one.", "The hull is built from a list of measured and predicted phases of these elements, in the same method. Most of those were relaxed by a learned potential and then loosely by DFT, which in a few left the potential's cell as it was.", "The energies of the metals with a U, and of O₂, F₂ and Cl₂, each have a shift that is fitted to measured formation enthalpies.", "A label such as V1 counts that element's sites, in the structure's order.", "The formation energy is relative to bcc Na, V's fitted energy and O₂'s fitted energy.", "In our tests on oxides, the gap in r²SCAN with a U missed measured ones by 0.5 eV on average, and was about as often too wide as too narrow.", "r²SCAN+U can choose the wrong magnetic order, or give one to a crystal that really has none."], "caution": "Some of these results are doubtful; see the notes after them.", "structure": {"cell": {"a": 5.7, "b": 10.143, "c": 13.044}, "sites": [["Na", "4a", 0, 0.157, 0.0069], ["V", "4a", 0, 0.0063, 0.2634], ["V", "4a", 0, 0.1682, 0.5142], ["V", "4a", 0, 0.5021, 0.9104], ["V", "4a", 0, 0.5021, 0.6178], ["V", "8b", 0.2592, 0.2534, 0.2655], ["O", "4a", 0, 0.1582, 0.6755], ["O", "4a", 0, 0.165, 0.3528], ["O", "4a", 0, 0.3276, 0.8471], ["O", "4a", 0, 0.3196, 0.1879], ["O", "4a", 0, 0.339, 0.5173], ["O", "8b", 0.2309, 0.4297, 0.0159], ["O", "8b", 0.2342, 0.0862, 0.8446], ["O", "8b", 0.2477, 0.0832, 0.1905]], "relaxed_in": "r²SCAN+U (U = 1 eV on V)", "before_relaxation": {"source": "a calculated one from the Materials Project", "space_group": "Cmc2_1", "cell": {"a": 5.716, "b": 9.974, "c": 13.107}, "sites": [["Na", "4a", 0, 0.1582, 0], ["V", "4a", 0, 0.0053, 0.2662], ["V", "4a", 0, 0.1689, 0.524], ["V", "4a", 0, 0.4969, 0.9127], ["V", "4a", 0, 0.4993, 0.6179], ["V", "8b", 0.2456, 0.2503, 0.2655], ["O", "4a", 0, 0.1657, 0.6781], ["O", "4a", 0, 0.1678, 0.3531], ["O", "4a", 0, 0.3268, 0.8457], ["O", "4a", 0, 0.331, 0.1833], ["O", "4a", 0, 0.3452, 0.5122], ["O", "8b", 0.232, 0.4285, 0.0145], ["O", "8b", 0.2453, 0.084, 0.8432], ["O", "8b", 0.2472, 0.0866, 0.1852]]}}, "values": {"formation_energy_eV_per_atom": -2.469, "energy_above_hull_meV_per_atom": 27, "band_gap_eV": 0.5, "gap_is_direct": false, "least_direct_gap_eV": 0.54, "density_g_per_cm3": 4.44, "volume_Å3_per_atom": 10.47, "magnetic_order": "ferromagnetic", "kind_of_order_is_decided_in_this_method": true, "net_moment_μB_per_formula_unit": 9.0, "dimensions_of_bonding": 3, "is_polar": true, "nearest_neighbours_Å": {"V–O": 1.73, "Na–O": 2.6}, "neighbours": {"Na": "12 O at 2.60 to 3.07 Å [NaO₁₂ anticuboctahedron]", "V1": "6 O at 1.87 to 2.03 Å [VO₆ octahedron, angles 85 to 98°]", "V2": "5 O (1 at 1.73, 2 at 1.83 and 2 at 2.11 Å) [VO₅ trigonal bipyramid]", "V3 and V4": "6 O at 1.93 to 2.13 Å [VO₆ octahedron, angles 80 to 103°]", "V5": "6 O at 1.91 to 2.07 Å [VO₆ octahedron, angles 83 to 97°]", "O1 and O2": "4 V at 1.99 to 2.11 Å", "O3, O4, O7 and O8": "3 V at 1.87 to 2.03 Å and 1 Na at 2.60 to 2.88 Å", "O5": "3 V (1 at 1.73, 1 at 2.11 and 1 at 2.13 Å) and 2 Na at 2.85 Å", "O6": "3 V (1 at 1.83, 1 at 1.99 and 1 at 2.04 Å) and 2 Na at 2.77 and 3.07 Å"}, "shortest_distances_of_other_pairs_Å": {"V–V": 2.71, "Na–V": 3.3}, "lowest_mixture_of_other_formulas": [{"formula": "V3O5", "space_group": "P-1", "share_of_atoms": 0.444, "formation_energy_eV_per_atom": -2.519, "structure_is_from": "the Materials Project"}, {"formula": "Na3V5O12", "space_group": "Ia-3d", "share_of_atoms": 0.37, "formation_energy_eV_per_atom": -2.457, "structure_is_from": "Alexandria"}, {"formula": "V2O3", "space_group": "C2/c", "share_of_atoms": 0.185, "formation_energy_eV_per_atom": -2.517, "structure_is_from": "the Materials Project"}], "energy_above_that_mixture_meV_per_atom": 27}, "notes_on_the_results": {"notes": ["Through its 12 O, Na shares faces with 6 V, edges with 9 V, and corners with 6 Na. Through their 6 O, V1 and V5 each share edges with 2 Na and 4 V, and corners with 6 V (V–O–V 123 to 129°). Through its 5 O, V2 shares edges with 3 Na, and corners with 12 V (V–O–V 123 to 143°). Through their 6 O, V3 and V4 each share faces with 3 Na and 1 V, and corners with 9 V (V–O–V 124 to 143°).", "Started from a learned potential's guess instead, DFT ends with 2 of the 36 atoms over 0.15 Å from the places that are given, by up to 0.23 Å for Na, in a cell that is strained by up to 3%. That is 109 meV higher for all 36 atoms together.", "Another structure of this formula, one from the Materials Project in space group P2_1, is level with the crystal, and has nearly the same volume.", "The relaxed crystal is itself among the listed phases, one from the Materials Project, and the Materials Project or the COD lists a sample in its space group.", "Occupations of the d shells' natural orbitals, out of 1 for each spin, with U = 1 eV on V: V1, majority 0.98, 0.38, 0.37, 0.27, 0.21 and minority 0.29, 0.28, 0.16, 0.14, 0.10; V2, majority 0.97, 0.37, 0.34, 0.29, 0.23 and minority 0.26 × 2, 0.23, 0.15, 0.09; V4, majority 0.93, 0.88, 0.32, 0.24, 0.18 and minority 0.24, 0.20, 0.11, 0.08, 0.07; V3, majority 0.93, 0.92, 0.29, 0.25, 0.18 and minority 0.22, 0.20, 0.10, 0.08, 0.07. Other sites are left out.", "The electrons with a U may settle in several states, and this is the lowest that a search found in this cell.", "The band gap is indirect, from a point near k = (0.33, 0.96, 0) to the zone-boundary point k = (0.5, 0.5, 0). Both edges of the gap belong to the majority spin. The least direct gap within one spin lies at a point near k = (0.63, 0, 0). Here k is in the reciprocal axes of the conventional cell."]}, "run_times": {"relaxation_and_ground_state": ["The learned potential PET-OMat, first guess at the structure, which DFT may not use (36 atoms): 14 s on 4 vCPUs (AMD EPYC).", "r²SCAN+U single point, 116 runs: from 22 s (36 atoms, 75 k-points, light settings) to 5.1 min (72 atoms, 32 k-points, spin-polarised, light settings) on 16 vCPUs, summing to 2.0 h.", "r²SCAN+U search for the lowest filling of the orbitals, 4 runs (36 atoms, 12 k-points, spin-polarised, light settings): 74 s to 49 min each on 4 vCPUs (AMD EPYC), summing to 96 min.", "r²SCAN+U relaxation, 10 runs (36 atoms, spin-polarised): from 83 s (147 k-points, 2 steps) to 8.6 min (75 k-points, 19 steps) on 16 vCPUs (AMD EPYC), summing to 35 min.", "r²SCAN+U relaxation, 11 runs (spin-polarised): from 93 s (36 atoms, 147 k-points, 2 steps) to 11 min (72 atoms, 45 k-points, 14 steps) on 16 vCPUs (AMD EPYC), summing to 51 min.", "r²SCAN+U single point, 3 runs (spin-polarised): from 98 s (36 atoms, 147 k-points) to 2.4 min (72 atoms, 60 k-points) on 16 vCPUs (AMD EPYC), summing to 6.1 min.", "r²SCAN+U single point, 6 runs (36 atoms, 16 k-points, spin-polarised, light settings): 30 to 50 s each on 4 vCPUs (AMD EPYC), summing to 4.2 min.", "r²SCAN+U relaxation, unconverged (72 atoms, 36 k-points, spin-polarised, 31 steps): 37 min on 16 vCPUs (AMD EPYC).", "r²SCAN+U single point with band energies, 3 runs (36 atoms, 147 k-points, spin-polarised): from 43 s (bands at 15 k-points) to 1.8 min (bands at 88 k-points) on 16 vCPUs (AMD EPYC), summing to 3.7 min.", "Together these used 75 vCPU-hours."]}}